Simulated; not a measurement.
{"material": "P6/mmm VB₂(10-11) on Pnma CoB(110)", "family": "joints between two conductors", "design": {"substrate": "CoB", "film": "VB2", "fit": 1}, "method": "One abrupt interface between two stoichiometric slabs in vacuum, at 0 K, with the film strained to the substrate. Indices are on the axes of each space group's standard setting. Each crystal was relaxed beforehand in r²SCAN+rVV10 in VASP. The learned potential PET-MAD ranked its faces and endings, and with D3 chose the arrangement, and but for magnetic metals and some other magnets set the film's thinning and inner displacements and each slab's far face, which DFT holds as they are. r²SCAN+rVV10 in our DFT code (PAW, 480 eV, dipole correction) relaxed up to 6 Å on each side of the interface, and the same atoms of each slab alone, for up to three pairs of endings. The values are those of the pair with the highest work of separation less the cost of its two cuts, which is the potential's less what the bare slabs gain in DFT.", "check_against_measurements": {"summary": "The works were compared with published values for 30 pairs. The 6 pairs of solid elements, whose values rest on estimated surface energies, were 0.27 J/m² off (root mean square), but the 24 of a metal on a carbide, nitride or boride, mostly measured as liquid drops and then raised by 28% (the median by which the solid metals' calculated surface energies exceed their liquids' measured surface tensions), were 1.3 J/m² too high on average, and their differences hardly beat predicting none (1.15 against 1.26 J/m²). The work functions of 41 faces, nearly all of elements, were 0.31 eV off, and 0.11 eV too low on average. Works between other compounds, and the distance, are unchecked. About a fifth of the library was added after this comparison: most of its magnets, ordered alloys and semimetals, every crystal of over 24 atoms, and those with Pr, Nd or a noble gas.", "properties": {"work of separation": {"bar": "missed, with an error in a change of 1.18 J/m², against a bar of 0.45 and 1.44 for predicting no change", "least_change_taken_as_resolved": "1.45 J/m²"}, "contact potential": {"bar": "missed, with an error in a change of 0.41 eV, against a bar of 0.30 and 0.82 for predicting no change", "least_change_taken_as_resolved": "0.45 eV"}}}, "warnings": ["Nothing tests how far the two crystals would react in time, or whether this interface could be grown. Other faces, endings or oxygen contents can give very different values."], "caution": "Some of these results are doubtful; see the notes after them.", "substrate": {"formula": "CoB", "space_group": "Pnma", "lattice_lengths_A": [5.106, 3.041, 3.88], "face": "(110)", "cells_in_the_ending": 1, "outer_planes_before_relaxing": "B, Co at 0.4 Å, Co at 0.8 Å, B₂ at 1.2 Å (the cut goes through a plane of B₂, and leaves it partly filled, with B)", "on_the_relaxed_bare_face": "each element's outermost atom lies at a depth of 0.0 Å for B and 0.3 Å for Co", "bare_work_function_eV": 5.31}, "film": {"formula": "VB2", "space_group": "P6/mmm", "lattice_lengths_A": [2.986, 2.986, 3.008], "face": "(10-11)", "cells_in_the_ending": 1, "outer_planes_before_relaxing": "B, V at 0.3 Å, B at 0.7 Å, B at 2.0 Å", "on_the_relaxed_bare_face": "each element's outermost atom lies at a depth of 0.0 Å for B and 0.4 Å for V", "note": "The lattice lengths are the unstrained crystal's, and the bare levels the strained film's.", "bare_work_function_eV": 4.73}, "fit": "4 cells of VB₂(10-11) on 2 of CoB(110), with [1-210] along [1-10], in 46.1 Å² and 136 atoms; the film is strained by −0.5% and −2.2% in the plane and +0.7% along its normal", "values": {"work_of_separation_J_per_m2": 3.84, "shortest_distance_across_A": 1.69, "contact_potential_eV": -0.58}, "standard_errors": {"work_of_separation_J_per_m2": 0.08, "contact_potential_eV": 0.04, "shortest_distance_across_A": 0.06}, "definitions": {"work_of_separation_J_per_m2": "The energy to part the interface into two relaxed slabs, with the film still strained.", "shortest_distance_across_A": "The shortest distance between an atom of the substrate and one of the film.", "contact_potential_eV": "The film's work function less the substrate's, on the bare faces that join.", "standard_errors": "Rough allowances for tied endings, a field in a slab, charge in r²SCAN's bands or a semimetal's gap on the k-mesh. They aren't statistical, and leave out the method's own error."}, "search": ["the learned potential PET-MAD, with D3's dispersion, relaxed 32 placings of 2 pairs of endings, and has a work of separation of 4.24 J/m² for this one", "CoB ends, before relaxing and in one cell of its face, in B, Co at 0.4 Å, Co at 0.8 Å, B₂ at 1.2 Å (the cut goes through a plane of B₂, and leaves it partly filled, with B)", "VB₂ ends, before relaxing and in one cell of its face, in B, V at 0.3 Å, B at 0.7 Å, B at 2.0 Å"], "other_endings": ["in the same DFT with CoB ending in Co, B₂ at 0.5 Å, Co at 0.9 Å, Co at 1.3 Å, which ranks 0.05 J/m² behind: contact potential −0.51 eV and work of separation 3.69 J/m², with a bare work function of 5.24 eV for CoB and B–B nearest across (its joined cell's furthest atom, of Co, moved 0.51 Å)", "another pair of endings ties with the first, in this ranking or in the potential's alone, so its values could have come first"], "bonding": "shortest distance across 1.69 Å (B–B, the film's atom first); contacts within 1.17 times their covalent radii and 0.7 Å of both atoms' shortest: B–B 4.3 per nm² at 1.69–1.73 Å, B–Co 19.5 per nm² at 1.93–2.35 Å, V–B 13.0 per nm² at 2.20–2.67 Å, V–Co 6.5 per nm² at 2.54–2.63 Å", "structure": {"cell_A": [[0.0, 5.943, 0.0], [-7.76, 0.0, 0.0], [0.0, 0.0, 34.56]], "symbols": "B Co Co B B Co Co B B Co Co B B Co Co B B Co Co B B Co Co B B Co Co B B Co Co B B Co Co B B Co Co B B Co Co B B Co Co B B Co Co B B Co Co B B Co Co B B Co Co B B V B B V B B V B B V B B V B B V B B V B B V B B V B B V B B V B B V B B V B B V B B V B B V B B V B B V B B V B B V B B V B B V B B V B B V B", "substrate_atoms": 64, "positions_from_the_learned_potential_A": [[-2.49, 0.1, 6.52], [-0.49, 5.48, 6.84], [-3.36, 1.76, 7.27], [-1.43, 1.22, 7.36], [-3.4, 3.75, 7.57], [-1.45, 3.15, 8.02], [-2.44, 5.45, 8.43], [-0.5, 4.82, 8.72], [-2.4, 1.55, 8.96], [-0.5, 0.89, 9.36], [-3.4, 3.27, 9.68], [-1.46, 2.63, 10.04], [-3.41, 5.27, 10.25], [-1.46, 4.63, 10.64], [-2.43, 1.05, 10.99], [-0.49, 0.39, 11.37], [-2.43, 3.08, 11.54], [-0.48, 2.43, 11.94], [-3.4, 4.77, 12.27], [-1.47, 4.14, 12.65], [-3.41, 0.86, 12.85], [-1.46, 0.23, 13.21], [-2.43, 2.57, 13.6], [-0.47, 1.92, 13.98], [-2.45, 4.6, 14.1], [-0.44, 3.93, 14.46], [-3.44, 0.35, 14.88], [-1.53, 5.66, 15.2], [-3.41, 2.26, 15.44], [-1.43, 1.64, 15.79], [-2.41, 3.98, 16.03], [-0.45, 4.78, 16.28], [-6.37, 0.1, 6.52], [-4.37, 5.48, 6.84], [-7.24, 1.76, 7.27], [-5.31, 1.22, 7.36], [-7.28, 3.75, 7.57], [-5.33, 3.15, 8.02], [-6.32, 5.45, 8.43], [-4.38, 4.82, 8.72], [-6.28, 1.55, 8.96], [-4.38, 0.89, 9.36], [-7.28, 3.27, 9.68], [-5.34, 2.63, 10.04], [-7.29, 5.27, 10.25], [-5.34, 4.63, 10.64], [-6.31, 1.05, 10.99], [-4.37, 0.39, 11.37], [-6.31, 3.08, 11.54], [-4.37, 2.43, 11.93], [-7.28, 4.78, 12.28], [-5.36, 4.12, 12.67], [-7.28, 0.86, 12.85], [-5.35, 0.22, 13.21], [-6.29, 2.53, 13.63], [-4.4, 1.9, 13.97], [-6.27, 4.6, 14.13], [-4.36, 3.95, 14.48], [-7.28, 0.31, 14.93], [-5.31, 5.73, 15.26], [-7.33, 2.36, 15.49], [-5.47, 1.69, 16.01], [-6.26, 4.27, 16.17], [-4.28, 3.37, 16.38], [-2.56, 1.7, 28.04], [-0.27, 1.7, 27.6], [-1.93, 0.22, 27.61], [-0.9, 0.22, 26.1], [-2.56, 1.7, 25.72], [-0.35, 1.7, 25.43], [-3.13, 0.22, 24.12], [-0.92, 0.22, 23.79], [-2.59, 1.7, 23.47], [-1.49, 1.7, 22.15], [-3.15, 0.22, 21.85], [-0.94, 0.22, 21.51], [-3.73, 1.71, 20.19], [-1.5, 1.7, 19.92], [-3.17, 0.23, 19.58], [-2.08, 0.23, 18.27], [-3.69, 1.72, 17.93], [-1.5, 1.7, 17.7], [-6.44, 3.19, 28.04], [-4.15, 3.19, 27.6], [-5.81, 1.7, 27.61], [-4.78, 1.7, 26.1], [-6.44, 3.19, 25.72], [-4.23, 3.19, 25.43], [-7.01, 1.7, 24.12], [-4.8, 1.7, 23.79], [-6.47, 3.19, 23.47], [-5.37, 3.19, 22.15], [-7.03, 1.7, 21.84], [-4.83, 1.7, 21.5], [-7.6, 3.18, 20.19], [-5.39, 3.19, 19.86], [-7.04, 1.69, 19.52], [-5.94, 1.65, 18.15], [-7.65, 3.14, 17.96], [-5.39, 3.17, 17.62], [-2.56, 4.67, 28.04], [-0.27, 4.67, 27.6], [-1.93, 3.19, 27.61], [-0.9, 3.19, 26.1], [-2.56, 4.67, 25.72], [-0.35, 4.67, 25.43], [-3.13, 3.19, 24.12], [-0.92, 3.19, 23.79], [-2.59, 4.67, 23.47], [-1.49, 4.67, 22.15], [-3.16, 3.19, 21.84], [-0.93, 3.19, 21.51], [-3.72, 4.68, 20.22], [-1.5, 4.67, 19.9], [-3.17, 3.19, 19.55], [-2.07, 3.21, 18.21], [-3.76, 4.7, 18.05], [-1.52, 4.72, 17.64], [-6.44, 0.22, 28.04], [-4.15, 0.22, 27.6], [-5.81, 4.67, 27.61], [-4.78, 4.67, 26.1], [-6.44, 0.22, 25.72], [-4.23, 0.22, 25.43], [-7.01, 4.67, 24.12], [-4.8, 4.67, 23.79], [-6.47, 0.22, 23.47], [-5.37, 0.22, 22.15], [-7.03, 4.67, 21.83], [-4.83, 4.67, 21.51], [-7.6, 0.22, 20.19], [-5.39, 0.22, 19.86], [-7.06, 4.68, 19.52], [-5.97, 4.69, 18.2], [-7.63, 0.23, 17.93], [-5.37, 0.18, 17.4]], "relaxed_positions_A": [[-2.49, 0.1, 6.52], [-0.49, 5.48, 6.84], [-3.36, 1.76, 7.27], [-1.43, 1.22, 7.36], [-3.4, 3.75, 7.57], [-1.45, 3.15, 8.02], [-2.44, 5.45, 8.43], [-0.5, 4.82, 8.72], [-2.4, 1.55, 8.96], [-0.5, 0.89, 9.36], [-3.4, 3.27, 9.68], [-1.46, 2.63, 10.04], [-3.41, 5.27, 10.25], [-1.46, 4.63, 10.64], [-2.43, 1.05, 10.99], [-0.49, 0.39, 11.37], [-2.43, 3.08, 11.54], [-0.49, 2.44, 11.94], [-3.4, 4.77, 12.3], [-1.46, 4.14, 12.67], [-3.4, 0.87, 12.85], [-1.45, 0.25, 13.23], [-2.43, 2.57, 13.62], [-0.48, 1.94, 13.98], [-2.45, 4.61, 14.12], [-0.45, 3.95, 14.48], [-3.44, 0.36, 14.91], [-1.53, 5.69, 15.24], [-3.4, 2.28, 15.46], [-1.42, 1.68, 15.81], [-2.41, 3.99, 16.07], [-0.45, 4.79, 16.32], [-6.37, 0.1, 6.52], [-4.37, 5.48, 6.84], [-7.24, 1.76, 7.27], [-5.31, 1.22, 7.36], [-7.28, 3.75, 7.57], [-5.33, 3.15, 8.02], [-6.32, 5.45, 8.43], [-4.38, 4.82, 8.72], [-6.28, 1.55, 8.96], [-4.38, 0.89, 9.36], [-7.28, 3.27, 9.68], [-5.34, 2.63, 10.04], [-7.29, 5.27, 10.25], [-5.34, 4.63, 10.64], [-6.31, 1.05, 10.99], [-4.37, 0.39, 11.37], [-6.31, 3.08, 11.54], [-4.38, 2.44, 11.93], [-7.27, 4.78, 12.3], [-5.34, 4.13, 12.67], [-7.27, 0.88, 12.86], [-5.34, 0.25, 13.21], [-6.3, 2.55, 13.65], [-4.39, 1.92, 13.99], [-6.29, 4.63, 14.14], [-4.38, 3.98, 14.51], [-7.29, 0.34, 14.95], [-5.33, 5.78, 15.25], [-7.33, 2.4, 15.49], [-5.48, 1.73, 16.04], [-6.21, 4.32, 16.24], [-4.28, 3.39, 16.41], [-2.57, 1.72, 28.13], [-0.28, 1.72, 27.69], [-1.94, 0.24, 27.7], [-0.92, 0.24, 26.18], [-2.58, 1.72, 25.81], [-0.36, 1.72, 25.52], [-3.14, 0.24, 24.2], [-0.94, 0.24, 23.88], [-2.6, 1.72, 23.55], [-1.5, 1.72, 22.23], [-3.16, 0.24, 21.92], [-0.95, 0.24, 21.58], [-3.73, 1.73, 20.26], [-1.51, 1.72, 19.98], [-3.18, 0.25, 19.62], [-2.1, 0.25, 18.3], [-3.71, 1.74, 17.99], [-1.5, 1.73, 17.74], [-6.45, 3.21, 28.13], [-4.16, 3.21, 27.69], [-5.82, 1.72, 27.7], [-4.8, 1.72, 26.18], [-6.46, 3.21, 25.81], [-4.24, 3.21, 25.52], [-7.02, 1.72, 24.2], [-4.82, 1.72, 23.88], [-6.48, 3.21, 23.55], [-5.38, 3.21, 22.23], [-7.04, 1.73, 21.91], [-4.83, 1.73, 21.58], [-7.6, 3.2, 20.25], [-5.39, 3.21, 19.92], [-7.05, 1.71, 19.57], [-5.95, 1.67, 18.2], [-7.66, 3.18, 18.02], [-5.38, 3.19, 17.68], [-2.57, 4.69, 28.13], [-0.28, 4.69, 27.69], [-1.94, 3.21, 27.7], [-0.92, 3.21, 26.18], [-2.58, 4.7, 25.81], [-0.36, 4.7, 25.52], [-3.14, 3.21, 24.2], [-0.94, 3.21, 23.88], [-2.6, 4.7, 23.55], [-1.5, 4.7, 22.23], [-3.17, 3.21, 21.92], [-0.94, 3.21, 21.58], [-3.73, 4.7, 20.28], [-1.5, 4.69, 19.96], [-3.18, 3.22, 19.6], [-2.07, 3.23, 18.27], [-3.77, 4.72, 18.09], [-1.53, 4.74, 17.67], [-6.45, 0.24, 28.13], [-4.16, 0.24, 27.69], [-5.82, 4.69, 27.7], [-4.8, 4.7, 26.18], [-6.46, 0.24, 25.81], [-4.24, 0.24, 25.52], [-7.02, 4.7, 24.2], [-4.82, 4.7, 23.88], [-6.48, 0.24, 23.55], [-5.38, 0.24, 22.23], [-7.04, 4.69, 21.92], [-4.84, 4.7, 21.58], [-7.61, 0.24, 20.26], [-5.39, 0.25, 19.92], [-7.07, 4.7, 19.58], [-5.96, 4.71, 18.27], [-7.66, 0.24, 17.99], [-5.38, 0.21, 17.43]], "largest_force_eV_per_A": 0.038}, "notes_on_the_results": {"warnings": ["The joined cell has rearranged, moving an atom of B in CoB by 1.3 Å, and another search could end elsewhere."]}, "run_times": ["structure search with the learned potential PET-MAD and D3 (136 atoms): 209 s on 16 vCPUs (AMD EPYC).", "r²SCAN+rVV10 relaxation of a slab in our DFT code, 5 runs (64 to 136 atoms): 48 to 323 s each on 16 vCPUs (AMD EPYC, Intel Xeon).", "r²SCAN+rVV10 single point of a slab in our DFT code, 5 runs (64 to 136 atoms): 49 to 236 s each on 16 vCPUs (Intel Xeon)."]}